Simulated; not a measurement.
{"formula": "Cr6MnFe", "space_group": "P4/mmm", "property": "magnetic ground state among collinear orders", "method": {"name": "r²SCAN", "program": "dft", "known_error": "On metals of V to Ni other than oxides and halides in our tests, it told rightly whether a magnet has a net moment or is an antiferromagnet in 82 of 96, made strong magnets' net moments 14% too large on average, and gave moments to 13 of 22 that have no magnetic order. Its competing phases and elements may have used any of our builds. Put on one zero, their energies agreed within 0.13 meV per atom in nine of ten, but about one magnetic run in fifty ended in another state."}, "notes": ["The moments are spins alone, and a site's is that within a sphere whose radius is about 0.4 of its atom's shortest bond.", "A label such as Cr1 counts that element's sites, in the structure's order.", "Moments that are too large can reverse the polarisation's sign, as they do in iron.", "r²SCAN puts the magnetic metals Cr, Fe and Co too low in energy beside many of their compounds, so one that has been made can seem unstable, most of all where that element is among its competing phases.", "In our tests r²SCAN made most magnetic metals' net moments too large, a few by over half. A weak moment can be several times too large, and even a large one may not be real.", "r²SCAN's large moments on Cr made several metals' volumes over 5% too large in our tests."], "caution": "Some of these results are doubtful; see the notes after them.", "values": {"magnetic_order": "ferrimagnetic", "kind_of_order_is_decided_in_this_method": true, "net_moment_μB_per_formula_unit": 1.08, "magnetisation_T": 0.12, "site_moments_μB": {"Cr1": -2.52, "Cr2": -2.63, "Cr3": 2.46, "Mn": -3.38, "Fe": -0.51}, "spin_polarisation_at_fermi_level_percent": -29, "list_of_orders": [{"order": "the ground state's order (spins opposed in all of the Cr1–Cr3 pairs at 2.54 Å, all of the Cr3–Fe pairs at 2.54 Å, all of the Cr3–Mn pairs at 2.56 Å and none of the Cr1–Mn pairs at 2.95 Å)", "energy_meV_per_magnetic_atom": 0}, {"order": "the ground state's order (spins opposed in all of the Cr1–Cr3 pairs at 2.54 Å, all of the Cr3–Fe pairs at 2.54 Å, all of the Cr3–Mn pairs at 2.56 Å and none of the Cr1–Mn pairs at 2.95 Å) with other moments on Cr and Fe", "energy_meV_per_magnetic_atom": 25}, {"order": "the ground state's order (spins opposed in all of the Cr1–Cr3 pairs at 2.54 Å, all of the Cr3–Fe pairs at 2.54 Å, all of the Cr3–Mn pairs at 2.56 Å and none of the Cr1–Mn pairs at 2.95 Å) with other moments on Mn and Fe", "energy_meV_per_magnetic_atom": 83}]}, "structure": {"cell": {"a": 4.168, "c": 5.893}, "sites": [["Cr", "1a", 0, 0, 0], ["Cr", "1d", 0.5, 0.5, 0.5], ["Cr", "4i", 0, 0.5, 0.247], ["Mn", "1b", 0, 0, 0.5], ["Fe", "1c", 0.5, 0.5, 0]], "relaxed_in": "r²SCAN", "starting_structure": "a calculated one from the Open Quantum Materials Database"}, "ground_state": {"method": "r²SCAN", "program": "dft", "energy_above_hull_meV_per_atom": 124}, "notes_on_the_results": {"notes": ["By their coarse meshes of k-points, the list's energies can be several meV off.", "The polarisation is averaged over about 0.1 eV, and is negative since it favours the minority spin.", "Spins are opposed in all of the Cr1–Cr3 pairs at 2.54 Å and in all of the Cr3–Fe pairs at 2.54 Å.", "This is the lowest state found from 71 collinear starts. The list's distances and energies, per Cr or Mn or Fe atom, are from rougher runs with fewer k-points, on the structure relaxed from parallel spins. Some spins of a parallel start turned over by themselves, so there is no relaxed parallel state to compare with. The list leaves out further states, from +25 up."]}}